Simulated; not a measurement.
{"material": "amorphous SiO₂/largely crystalline HfO₂ with an oxide layer of 50% Al and 50% Dy", "family": "dipole layers between amorphous silica and largely crystalline hafnia", "design": {"dopant": "Al", "codopant": "Dy", "share": 50}, "added_cations_1e14_per_cm2": {"Al": 3.63, "Dy": 3.63}, "method": "Learned potentials made this structure. NEP89 quenched the two films, and PET-MAD relaxed them, and then, with every mass set to 25 u, melted the middle of the stack at 5000 K, held it at 3200 K for 4.5 ps, cooled it to 1400 K in 9 ps and then to 100 K, and relaxed it. r²SCAN in our DFT code at 500 eV (PAW, Γ point, dipole correction) then relaxed it for up to 12 steps, towards 0.12 eV/Å. Atoms tagged 0 stayed where the potentials put them, and those tagged 2 moved as one body. The undoped stacks' and crystalline oxides' values were calculated beforehand in our DFT code, with the same PAW files. A threshold shift is the vacuum step of a blank, which is the same stack with a layer of HfO₂, less this stack's. The learned potential is poor for open 4f shells, so it melted Y in place of Dy, and only the DFT relaxation tells the two apart. There Dy is trivalent, with its 4f electrons held in the core, so their levels are left out of the gap.", "check_against_measurements": "This method missed its check: for six elements, differences between mean shifts were 0.32 V off, where 0.25 was allowed and predicting no change gives 0.44. That supports a large change's direction, and not its size. The other quantities are unchecked. Measured with Al alone, in other stacks: +40 mV for each 10¹⁴/cm² (Suarez-Segovia et al., IEEE Electron Device Letters), and +0.12 V for 0.56 nm of its oxide (Zheng et al., IEEE Transactions on Electron Devices, 2022). Measured with Dy alone, in other stacks: about −0.25 V from a 1 nm cap, of which an unknown share reached the interface (Van Elshocht et al., Journal of Vacuum Science and Technology B 27, 209, 2009).", "limits": "There is no silicon channel, gate metal or fixed charge, and the layer was put at the interface by hand. The potentials have no explicit long-range electrostatics. PET-MAD's energies favour large dipoles more than r²SCAN's do, so it probably exaggerates differences between layers. The slab's free faces can set its gap. The melt's height is fixed by an assumed volume for each oxide, which the added thickness mostly repeats.", "note": "This is one small glass. Its step scatters from glass to glass by 0.6 to 1.2 V, depending on the layer, so only the mean of many is a prediction. A state's shares are as our DFT code divides it among the atoms, and another division would give other shares.", "caution": "Some of these results are doubtful; see the notes after them.", "zero_of_the_shifts": "The blank only adds HfO₂ to HfO₂, which should shift nothing, yet its vacuum step lies 0.26 ± 0.05 V from that of the stack with no layer, for an unknown cause. So the zero of these shifts is unsure by about that much, and those from the blank were mostly more negative than the measured ones. This layer's mean shift is negative from the blank and positive from the stack with no layer, so the calculation doesn't show which way it moves a threshold.", "threshold_shift_of_all_cells_V": {"mean": -0.203, "standard_error": 0.077, "cells": 127, "mean_from_the_stack_with_no_layer": 0.067}, "r2SCAN": {"vacuum_step_hafnia_less_silica_eV": -1.833, "slab_gap_eV": 4.338, "highest_filled_state_shares": {"O": 0.95, "Si": 0.02, "Hf": 0.0, "Al": 0.01, "Dy": 0.02}, "lowest_empty_state_shares": {"O": 0.41, "Si": 0.0, "Hf": 0.59, "Al": 0.0, "Dy": 0.0}, "threshold_shift_V": 0.188, "largest_force_left_eV_per_angstrom": 0.066, "dopants": {"Al": {"effective_coordination_number": 4.06, "oxygen_bond_angstrom": 1.786, "share_of_its_oxygens_on_Si": 0.5, "share_of_its_oxygens_on_Hf": 0.43}, "Dy": {"effective_coordination_number": 4.65, "oxygen_bond_angstrom": 2.241, "share_of_its_oxygens_on_Si": 0.33, "share_of_its_oxygens_on_Hf": 0.56}}, "Si_O_Si_bridges": 41, "oxygens_on_one_Si": 14, "O_O_bonds": 0}, "structure_from_the_learned_potentials": {"cell_angstrom": [10.5, 10.5, 29.0], "elements": "O Si Si O O Si Si O O Si O O Si O O O O O Si O O O O O O O O O Si O O Si O O O Si Si O O O Si O O O Si O O Si O O Si Si Si O Si O O O O Si O O Si Si Si O Si Si O O O O O O Hf O Hf Hf O O O O Hf Hf O Hf O O O O O O Hf Hf O O Hf Hf O O Hf O O Hf Hf O O O O Hf Hf O O Hf O O Hf O O O O O Hf O O Hf O Hf O Hf O O O O Hf O O O Hf O O O O Hf O O Al Dy O Al Dy O O O O Al O O O Dy Al Dy O O", "tags": "01110100000101101000111101010101000000001111011110100011100101011101100111221122212122111222121122112212222111121121112212121211122222121122112111111111111111111111", "positions_angstrom": [[0.079, 10.281, 7.752], [8.825, 4.096, 11.314], [5.688, 0.323, 13.846], [0.976, 3.425, 9.864], [1.404, 2.57, 7.548], [6.856, 3.514, 9.19], [5.028, 10.358, 7.116], [2.867, 2.865, 5.438], [10.083, 4.404, 7.772], [9.795, 4.608, 6.16], [2.537, 8.238, 8.52], [9.97, 3.024, 11.823], [1.362, 2.436, 5.927], [9.871, 10.198, 12.383], [3.987, 0.917, 10.896], [9.0, 10.304, 5.593], [7.083, 10.006, 13.929], [5.268, 10.115, 8.695], [1.043, 3.939, 8.348], [8.203, 4.44, 5.809], [8.211, 9.397, 9.292], [5.554, 6.25, 11.745], [1.479, 1.654, 11.73], [0.584, 9.074, 10.173], [4.459, 1.349, 6.813], [3.904, 4.607, 13.007], [0.972, 0.906, 5.536], [6.079, 7.778, 9.7], [0.024, 10.211, 6.114], [1.012, 5.331, 12.741], [4.045, 9.175, 6.583], [7.9, 3.525, 14.051], [6.815, 3.069, 7.592], [0.403, 8.743, 5.593], [2.076, 5.134, 7.953], [9.358, 0.05, 8.804], [3.682, 5.298, 8.175], [0.218, 3.483, 5.4], [10.279, 6.094, 5.71], [7.656, 1.917, 5.473], [5.558, 6.258, 10.141], [0.118, 7.71, 12.349], [9.434, 5.582, 11.162], [2.269, 8.86, 15.236], [0.621, 7.326, 6.333], [6.466, 5.093, 9.417], [8.724, 4.672, 14.874], [5.544, 1.206, 11.042], [6.44, 10.341, 10.877], [2.228, 7.192, 6.123], [0.504, 9.196, 11.828], [4.264, 2.882, 6.284], [7.805, 0.562, 6.338], [8.265, 0.832, 7.883], [0.35, 2.173, 10.726], [5.987, 2.446, 10.069], [8.332, 3.491, 9.891], [6.435, 10.212, 6.334], [4.238, 3.925, 7.541], [0.355, 6.256, 11.636], [4.31, 6.599, 7.422], [1.173, 6.578, 10.25], [3.308, 7.849, 7.132], [4.523, 6.142, 13.029], [1.122, 7.828, 9.21], [9.991, 1.081, 9.902], [7.058, 3.302, 6.021], [6.536, 9.36, 9.582], [4.062, 5.696, 9.702], [5.545, 3.432, 5.404], [0.199, 7.421, 7.918], [1.977, 9.669, 12.462], [7.267, 9.394, 18.807], [9.295, 5.591, 17.918], [4.127, 3.754, 22.074], [0.246, 3.757, 23.549], [8.062, 3.854, 18.282], [2.93, 7.293, 18.246], [5.543, 5.509, 21.592], [3.013, 5.504, 21.786], [2.687, 0.253, 23.597], [1.168, 1.33, 17.616], [6.791, 2.003, 23.175], [0.376, 5.51, 19.3], [8.264, 5.505, 21.787], [6.792, 9.003, 23.175], [9.508, 3.774, 19.907], [6.55, 4.544, 17.131], [5.47, 1.059, 15.264], [7.936, 7.253, 23.599], [5.496, 3.757, 23.547], [5.54, 2.007, 21.589], [5.42, 2.137, 19.451], [1.542, 9.002, 23.176], [0.095, 0.762, 15.306], [4.222, 3.732, 20.014], [1.542, 5.503, 23.177], [4.129, 7.255, 22.076], [9.559, 7.364, 19.918], [8.56, 2.044, 14.282], [1.542, 2.004, 23.175], [0.246, 0.257, 23.548], [9.512, 2.593, 17.599], [9.379, 3.754, 22.075], [9.378, 7.256, 22.075], [0.245, 7.259, 23.551], [0.291, 2.008, 21.591], [1.076, 3.472, 15.59], [4.679, 0.241, 19.848], [8.277, 7.784, 18.32], [5.466, 8.934, 19.342], [3.014, 9.003, 21.787], [6.321, 3.475, 14.5], [0.847, 9.637, 16.301], [7.937, 0.253, 23.597], [1.974, 9.122, 18.118], [9.013, 10.482, 14.118], [4.133, 5.615, 17.837], [2.687, 7.251, 23.599], [3.013, 2.006, 21.786], [10.035, 8.71, 17.709], [8.264, 9.005, 21.787], [0.495, 8.915, 19.503], [2.688, 3.754, 23.6], [5.812, 1.546, 12.669], [9.378, 0.255, 22.074], [6.868, 2.068, 18.007], [5.364, 5.37, 19.509], [1.598, 7.137, 19.784], [4.127, 0.255, 22.074], [5.495, 0.259, 23.548], [0.293, 5.509, 21.592], [8.264, 2.006, 21.785], [5.495, 7.258, 23.55], [5.675, 2.668, 16.392], [0.292, 9.008, 21.591], [4.312, 10.022, 13.414], [4.661, 8.288, 17.603], [6.792, 5.503, 23.176], [5.542, 9.008, 21.592], [4.257, 7.24, 19.958], [6.75, 3.884, 19.786], [7.938, 3.753, 23.599], [0.221, 2.114, 19.27], [1.43, 3.778, 19.095], [1.472, 6.006, 17.478], [0.192, 2.171, 16.337], [5.786, 6.542, 16.383], [4.277, 2.414, 17.829], [2.963, 0.778, 12.275], [9.637, 6.365, 15.733], [10.102, 0.247, 19.874], [3.363, 7.257, 12.942], [6.657, 6.813, 18.988], [3.29, 2.077, 13.458], [3.052, 8.774, 13.668], [7.846, 7.3, 16.424], [5.346, 6.415, 14.387], [9.88, 8.838, 15.094], [1.563, 3.435, 13.398], [4.604, 3.232, 13.85], [2.682, 3.911, 17.192], [4.075, 3.623, 15.546], [7.742, 4.007, 12.492]]}, "structure_after_r2SCAN": {"cell_angstrom": [10.5, 10.5, 29.0], "elements": "O Si Si O O Si Si O O Si O O Si O O O O O Si O O O O O O O O O Si O O Si O O O Si Si O O O Si O O O Si O O Si O O Si Si Si O Si O O O O Si O O Si Si Si O Si Si O O O O O O Hf O Hf Hf O O O O Hf Hf O Hf O O O O O O Hf Hf O O Hf Hf O O Hf O O Hf Hf O O O O Hf Hf O O Hf O O Hf O O O O O Hf O O Hf O Hf O Hf O O O O Hf O O O Hf O O O O Hf O O Al Dy O Al Dy O O O O Al O O O Dy Al Dy O O", "tags": "01110100000101101000111101010101000000001111011110100011100101011101100111221122212122111222121122112212222111121121112212121211122222121122112111111111111111111111", "positions_angstrom": [[0.079, 10.281, 7.752], [8.801, 4.069, 11.282], [5.574, 0.23, 13.728], [0.967, 3.439, 9.867], [1.404, 2.57, 7.548], [6.85, 3.502, 9.177], [5.028, 10.358, 7.116], [2.867, 2.865, 5.438], [10.083, 4.404, 7.772], [9.795, 4.608, 6.16], [2.537, 8.238, 8.52], [9.967, 3.023, 11.811], [1.362, 2.436, 5.927], [9.76, 10.173, 12.265], [3.932, 0.881, 10.798], [9.0, 10.304, 5.593], [6.952, 9.893, 13.778], [5.268, 10.115, 8.695], [1.043, 3.939, 8.348], [8.203, 4.44, 5.809], [8.208, 9.393, 9.285], [5.547, 6.227, 11.716], [1.435, 1.6, 11.665], [0.522, 9.063, 10.111], [4.459, 1.349, 6.813], [3.825, 4.522, 12.805], [0.972, 0.906, 5.536], [6.085, 7.769, 9.679], [0.024, 10.211, 6.114], [0.938, 5.337, 12.775], [4.045, 9.175, 6.583], [7.79, 3.414, 13.954], [6.815, 3.069, 7.592], [0.403, 8.743, 5.593], [2.076, 5.134, 7.953], [9.358, 0.05, 8.804], [3.682, 5.298, 8.175], [0.218, 3.483, 5.4], [10.279, 6.094, 5.71], [7.656, 1.917, 5.473], [5.567, 6.251, 10.114], [0.027, 7.7, 12.294], [9.397, 5.56, 11.152], [2.131, 8.714, 15.086], [0.621, 7.326, 6.333], [6.472, 5.082, 9.401], [8.627, 4.533, 14.788], [5.483, 1.179, 10.963], [6.417, 10.334, 10.858], [2.228, 7.192, 6.123], [0.41, 9.173, 11.756], [4.264, 2.882, 6.284], [7.805, 0.562, 6.338], [8.265, 0.832, 7.883], [0.325, 2.173, 10.69], [5.962, 2.431, 10.033], [8.334, 3.464, 9.854], [6.435, 10.212, 6.334], [4.238, 3.925, 7.541], [0.318, 6.239, 11.628], [4.31, 6.599, 7.422], [1.159, 6.566, 10.253], [3.308, 7.849, 7.132], [4.388, 6.073, 12.874], [1.12, 7.81, 9.201], [9.953, 1.101, 9.882], [7.058, 3.302, 6.021], [6.538, 9.35, 9.566], [4.066, 5.689, 9.696], [5.545, 3.432, 5.404], [0.199, 7.421, 7.918], [1.879, 9.631, 12.376], [7.049, 9.276, 18.606], [9.085, 5.452, 17.766], [3.91, 3.614, 21.88], [0.028, 3.617, 23.355], [7.871, 3.707, 18.118], [2.714, 7.155, 18.038], [5.325, 5.369, 21.397], [2.795, 5.364, 21.592], [2.469, 0.113, 23.403], [0.99, 1.216, 17.457], [6.573, 1.863, 22.981], [0.162, 5.38, 19.122], [8.047, 5.364, 21.593], [6.574, 8.863, 22.981], [9.296, 3.624, 19.725], [6.361, 4.427, 16.991], [5.353, 0.925, 15.16], [7.719, 7.113, 23.404], [5.278, 3.617, 23.352], [5.322, 1.867, 21.395], [5.21, 1.994, 19.262], [1.324, 8.862, 22.982], [-0.022, 0.636, 15.136], [4.01, 3.599, 19.817], [1.324, 5.363, 22.983], [3.911, 7.114, 21.882], [9.346, 7.234, 19.733], [8.41, 1.923, 14.196], [1.324, 1.863, 22.981], [0.028, 0.117, 23.354], [9.325, 2.456, 17.405], [9.161, 3.614, 21.881], [9.16, 7.116, 21.881], [0.027, 7.119, 23.357], [0.073, 1.868, 21.397], [0.933, 3.337, 15.448], [4.458, 0.098, 19.656], [8.074, 7.671, 18.133], [5.256, 8.791, 19.144], [2.796, 8.863, 21.593], [6.205, 3.399, 14.386], [0.701, 9.514, 16.134], [7.719, 0.113, 23.403], [1.79, 9.006, 17.96], [8.876, 10.364, 13.992], [3.916, 5.481, 17.654], [2.469, 7.111, 23.405], [2.796, 1.866, 21.592], [9.85, 8.57, 17.529], [8.046, 8.865, 21.592], [0.295, 8.784, 19.317], [2.47, 3.613, 23.406], [5.692, 1.508, 12.605], [9.16, 0.115, 21.879], [6.677, 1.933, 17.843], [5.159, 5.232, 19.32], [1.39, 6.992, 19.582], [3.909, 0.115, 21.88], [5.277, 0.118, 23.353], [0.075, 5.369, 21.398], [8.046, 1.865, 21.591], [5.277, 7.117, 23.356], [5.495, 2.566, 16.238], [0.074, 8.867, 21.397], [4.202, 9.935, 13.277], [4.45, 8.15, 17.41], [6.574, 5.363, 22.982], [5.324, 8.867, 21.398], [4.029, 7.101, 19.762], [6.543, 3.753, 19.615], [7.72, 3.613, 23.405], [0.027, 1.979, 19.082], [1.221, 3.664, 18.918], [1.224, 5.896, 17.251], [0.02, 2.042, 16.161], [5.62, 6.42, 16.254], [4.077, 2.277, 17.646], [2.906, 0.698, 12.179], [9.554, 6.23, 15.635], [9.892, 0.111, 19.683], [3.241, 7.195, 12.703], [6.434, 6.704, 18.792], [3.212, 1.988, 13.36], [2.942, 8.671, 13.524], [7.692, 7.15, 16.256], [5.08, 6.359, 14.292], [9.729, 8.729, 14.943], [1.505, 3.375, 13.302], [4.522, 3.15, 13.671], [2.507, 3.771, 17.027], [3.922, 3.535, 15.364], [7.666, 3.914, 12.399]]}, "notes_on_the_results": {"known_limit": "Where our DFT code holds a lanthanide's 4f shell in the core, it uses pslibrary's PAW files with an added f projector. That projector was set by agreement with VASP, so a repeat in VASP isn't wholly independent. "}, "run_times": ["melt and quench of 2 cells with the learned potential PET-MAD, 64 runs (164 atoms): 2,225 to 6,183 s each on 4 vCPUs (AMD EPYC, Intel Xeon).", "r²SCAN relaxation in our DFT code, 128 runs (164 atoms): 113 to 864 s each on 16 vCPUs (AMD EPYC, Intel Xeon).", "HSE06 single point in our DFT code, 4 runs (164 atoms): 510 to 821 s each on 16 vCPUs (AMD EPYC, Intel Xeon)."]}